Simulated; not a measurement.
{"formula": "IrPTe", "space_group": "Pmn2_1", "property": "spin–orbit splittings at the band edges", "method": {"name": "r²SCAN with spin–orbit coupling", "program": "dft", "known_error": "In our tests on 11 semiconductors with no atom heavier than tellurium, r²SCAN's split-off energies were typically 5% under the measured ones (in Carrier and Wei, arXiv:cond-mat/0403409), while its gaps are usually too narrow, and its spin splittings have had only one test against measurement (Sakano et al., arXiv:1205.3005)."}, "notes": ["The bands, and so the gap, were made self-consistent with spin–orbit coupling, with no atom moved.", "Coordinates of k are in the reciprocal axes of the conventional cell.", "The remaining notes are on the crystal's structure and ground state.", "With spin–orbit coupling a gap in r²SCAN is usually too narrow, so it needn't be nearer the real one than the gap without."], "caution": "Some of these results are doubtful; see the notes after them.", "structure": {"cell": {"a": 3.848, "b": 4.951, "c": 6.068}, "sites": [["Ir", "2a", 0, 0.2153, 0], ["P", "2a", 0, 0.0347, 0.3645], ["Te", "2a", 0, 0.4512, 0.6134]], "relaxed_in": "r²SCAN", "starting_structure": "a calculated one from the Alexandria database"}, "values": {"r²SCAN_gap_without_the_coupling_eV": 0.49, "r²SCAN_gap_with_the_coupling_eV": 0.39, "valence_top_at": "near k = (0, 0.36, 0)", "conduction_bottom_at": "zone-boundary point k = (0.5, 0, 0.5)", "valence_spin_splitting_meV": 92, "conduction_spin_splitting_meV": 0, "conduction_spin_splitting_coefficient_α_eV_Å": 0.2}, "ground_state": {"method": "r²SCAN", "program": "dft", "energy_above_hull_meV_per_atom": 46, "magnetic_order": "none"}, "notes_on_the_results": {"notes": ["r²SCAN's gap with the coupling, 0.39 eV, is well under HSE06's with spin–orbit coupling, 0.82, which can make the spin splittings many times too large.", "Without the coupling, neither edge is a threefold level that lies clear of the other bands, so no split-off energy is given.", "Spins at the valence edge: the band's two branches lie 92 meV apart. The edge lies 0.172 Å⁻¹ from the zone-boundary point k = (0, 0.5, 0), where time reversal makes them meet, and 370 meV higher than the band there. That is more than the splitting, so the edge has been moved by something else, and no linear coefficient describes it. Close to that point the band's branches part by 2αk, with α of 0.64 eV Å along [0 1 0] and next to nothing across it, which doesn't count as the edge's.", "Spins at the conduction edge: the band's two branches lie within 1 meV of each other. Near the zone-boundary point k = (0.5, 0, 0.5) they part by 2αk, with a linear coefficient α of 0.20 eV Å along [0 0 1] and next to nothing across it. The two branches carry next to no spin.", "The remaining notes are on the crystal's structure and ground state.", "Another structure of this formula, one built by analogy with a form of IrAsTe, in space group P2_13, lies 39 meV per atom below the crystal.", "In r²SCAN, a gap as narrow as this crystal's is often half the real one, or less."]}, "run_times": {"this_property": ["r²SCAN+SOC single point with band energies (6 atoms, 120 k-points, with a search for the band edges over many further k-points): 21 s on 16 vCPUs (Intel Xeon)."]}}